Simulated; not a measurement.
{"formula": "HgCd3S4", "space_group": "P-43m", "property": "quasiparticle band gap", "method": {"name": "G₀W₀ from r²SCAN, without phonons or spin–orbit coupling, but for the values that name the coupling", "program": "dft", "known_error": "In our tests on 16 semiconductors with heavy atoms, none an oxide, G₀W₀ from r²SCAN missed the measured band gap by 0.2 eV on average without spin–orbit coupling, and by 0.13 with it."}, "notes": ["For the gap with spin–orbit coupling, each band edge is moved as the coupling moves it in r²SCAN.", "The DFT code gives the quasiparticle levels, and our own scripts extrapolate them in plane waves and k-points and interpolate them onto a denser mesh of k-points."], "values": {"band_gap_eV": 1.77, "gap_type": "direct", "valence_top_at": "Γ", "conduction_bottom_at": "Γ", "least_direct_gap_eV": 1.77, "numerical_error_eV": 0.06, "quasiparticle_weight_at_valence_top": 0.76, "quasiparticle_weight_at_conduction_bottom": 0.8, "gap_between_the_same_states_in_r²SCAN_eV": 1.09, "gap_between_the_same_states_with_bare_exchange_eV": 7.0, "band_gap_with_spin_orbit_eV": 1.77, "least_direct_gap_with_spin_orbit_eV": 1.77}, "structure": {"cell": {"a": 5.861}, "sites": [["Hg", "1a", 0, 0, 0], ["Cd", "3c", 0, 0.5, 0.5], ["S", "4e", 0.2518, 0.2518, 0.2518]], "relaxed_in": "r²SCAN+rVV10", "starting_structure": "a calculated one from the Alexandria database"}, "ground_state": {"method": "r²SCAN+rVV10", "program": "dft", "energy_above_hull_meV_per_atom": 15, "band_gap_eV": 1.03, "band_gap_with_spin_orbit_eV": 1.03, "magnetic_order": "none"}, "notes_on_the_results": {"notes": ["G₀W₀ starts from r²SCAN without rVV10, whose gap on this structure is 1.09 eV.", "On 125 k-points, with the screening and the empty bands cut off at 100 eV, G₀W₀'s gap is an unconverged 1.59 eV. Extrapolating the mesh, from 54 and 125 points, changes that by +0.02 eV. Extrapolating the basis, by runs with harder PAW files and cutoffs of up to 260 eV on a coarser mesh, and by a remainder that is fitted to higher cutoffs in small cells, changes it by +0.16 eV. The numerical error is about ±0.06 eV, mostly from the basis.", "Spin–orbit coupling changes r²SCAN's gap by under 0.02 eV."]}, "run_times": {"this_property": ["G₀W₀@r²SCAN quasiparticle energies with their ground state, 5 runs (8 atoms): from 11 s (4 k-points, 509 bands, 100 eV screening cutoff) to 68 s (54 k-points, 509 bands, 100 eV screening cutoff) on 4 vCPUs (AMD EPYC), summing to 3.0 min.", "G₀W₀@r²SCAN quasiparticle energies with their ground state (8 atoms, 5×5×5 k-mesh, 509 bands, 100 eV screening cutoff): 41 s on 16 vCPUs (AMD EPYC).", "r²SCAN+rVV10 single point with band energies, 2 runs (8 atoms, 54 k-points): 12 s (bands at 1 k-point) and 14 s (bands at 15 k-points) on 4 vCPUs (AMD EPYC).", "r²SCAN single point, 2 runs (8 atoms): 5 s (54 k-points) and 10 s (256 k-points) on 4 vCPUs (AMD EPYC).", "r²SCAN single point with band energies, 3 runs (8 atoms, 54 k-points): from 6 s (bands at 1 k-point) to 8 s (bands at 19 k-points) on 4 vCPUs (AMD EPYC), summing to 21 s.", "r²SCAN+SOC single point with band energies (8 atoms, 54 k-points, with a search for the band edges over many further k-points): 14 s on 16 vCPUs (AMD EPYC).", "Together these used 31 vCPU-minutes."]}}